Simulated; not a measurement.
{"film": "amorphous In–Ga–Zn oxide (In:Ga:Zn = 4:1:1)", "defect": "one H in an oxygen vacancy", "method": "Plane-wave PAW DFT in VASP 6.6.1, with the potentials In_d, Ga_d_GW, Zn, O and H, at 450 eV, in a periodic amorphous cell of about 72 metal atoms, made self-consistent at the one k-point (¼, ¼, ¼). Each run begins with a rough one in PBEsol, which in a charged cell gives a BRMIX warning, as it starts from neutral atoms. Every run is a single point at a structure that r²SCAN relaxed in our DFT code, in a cell that a learned potential had quenched. A defect's structure is a minimum from a search about one site. It needn't be the lowest there, nor its charge the stable one. The cell has one defect for about 100 O, and a uniform background cancels any charge. Its O are matched to the perfect film's by the least movement, which also names any vacant site, and a distance from the defect is from the nearest of that site and its H. r²SCAN and LAK are meta-GGAs, and HSE06 is a screened hybrid. A shift is a core electron's binding energy, as XPS sees it, less its element's mean in the perfect cell. An initial-state shift has no hole, and is that of the depth of r²SCAN's 1s level, for the metals too. A shift with the hole comes from the cost in total energy of taking an electron from one atom's O 1s, In 3d, Ga 2p or Zn 2p shell and out of the cell, while the valence electrons relax, without spin, and the atoms and the other core electrons are held. That cost less the 1s level's depth is set against its mean over eight O, or two atoms of that metal, drawn at random from the perfect cell, and the difference is added to the initial-state shift. A defect's cell is aligned with the perfect one on the levels of the half of the atoms that lie furthest from the defect. The atoms described are any hydroxyl's O, the nearest metal to any H on metal and, where electrons are trapped, the nearby metal or pair of metals whose spheres gain most s electrons in r²SCAN. Beside an H, those must also match the metals that hold the electrons in our DFT code. If that leaves no O or no metal, the most changed one is added, which is that within 4 Å whose 1s level the defect moves most, up or down. In, Ga and Zn count as bonded to O within 2.65, 2.35 and 2.5 Å, and to H within 2.45, 2.2 and 2.25, and H to O within 1.3.", "film's_making": "The film is modelled by 7 cubic, periodic and stoichiometric cells of 174 atoms, with no surface and no hydrogen of their own. A learned potential cooled each from a melt, at 10 K/ps from 1,900 to 700 K, at no pressure. 1 more of this film's cells was dropped for beginning to crystallise. r²SCAN relaxed the cells to zero pressure, though a cube keeps a shear stress of about 1 GPa, and aged them: it put a vacancy (neutral, and +2) or a proton at each O, or a hydride beside each metal atom, relaxed, undid that and relaxed again, and kept any form that was over 0.04 eV lower with no O–O or metal–metal bond. A wider search can still find lower ones. A sputtered or ALD film isn't made so, and its structure may differ.", "known_errors": "An initial-state shift can have the wrong sign beside a defect: in our first 450 or so defects, r²SCAN's hole added 0.4 to 1.0 eV at a hydroxyl, and took 0.3 to 1.0 eV from a metal with trapped electrons, 0.2 ± 0.1 from a hydride's metal and 0.1 ± 0.2 from an O beside a vacancy. Beside a charged defect that was alone, with no free carriers, the shifts would be roughly 0.2 eV higher for each positive charge and lower for each negative one, which can be 100% of them, and that isn't added. The few drawn atoms leave the zero of the shifts with a hole unsure by about 0.04 eV, or 8% of a shift of 0.5 eV. In five defects' cells, a cutoff of 600 eV or four k-points moved r²SCAN's shifts by at most 0.01 eV, or 2% of their mean size. Between gases, such shifts were within about 5% of those of PySCF with all electrons, though each metal had only two or three gases. No larger cell was tried, and no second code has repeated a film.", "lab_check": "Against hydroxyls' measured O 1s shifts in eight crystalline hydroxides and oxyhydroxides, r²SCAN's were 14% (0.16 eV) off on average, mostly too small, which passes our bar of 25%. LAK's and HSE06's were 12% off. In amorphous InGaZnO₄, ZnGa₂O₄ and ZnAl₂O₄, seven separations of O 1s from a metal's line, less the same in that metal's own oxide, were 92% (0.23 eV) off in r²SCAN, which misses that bar, though the sources themselves scatter by 0.1 to 0.3 eV. The shifts of metal–metal bonds in GaSe and InSe had the right sign and were 33% too small, but are too few for a test. No shift at a vacancy or a hydride was checked.", "series": "XPS shifts: single H atoms in oxygen vacancies in amorphous In–Ga–Zn oxide (In:Ga:Zn = 4:1:1)", "cell": {"name": "cell 7, site 164", "atoms_with_no_defect": "In48 Ga12 Zn12 O102", "side_Å": 13.24, "film's_density_g/cm³": 6.37}, "charge": "+1", "hydrogen_is": "H on metal", "metals_about_the_vacant_site_in_the_perfect_film": "In2GaZn", "atoms_within_4_Å_of_the_defect_or_described_below,_by_their_numbers_in_this_cell,_xyz_in_Å": "the vacant site: -0.18 -0.15 0.60; H 173: 0.00 0.00 0.00; Ga 58: 1.17 -1.00 0.70; In 8: 0.90 1.86 -0.25; Zn 60: -0.29 0.57 2.60; O 78: 0.58 -1.20 2.39; O 148: -2.19 0.59 1.69; In 37: -2.45 -1.23 0.52; O 97: 2.49 0.31 0.31; O 89: -1.23 -2.18 -0.88; O 160: 0.83 1.95 2.11; O 92: -1.16 2.65 -0.40; O 147: 1.84 -2.38 -0.30; O 144: 1.15 1.78 -2.35; Ga 50: -2.60 1.92 0.42; O 127: 1.43 -0.94 -2.76; O 103: -2.03 -2.59 2.08; O 153: -3.25 0.62 -0.80; O 111: -1.22 -0.13 -3.19; Ga 55: 0.52 0.49 -3.49; In 28: 3.12 -0.74 -1.58; Zn 69: 0.30 -3.49 -0.75; Ga 49: -1.68 -1.82 -2.62; O 128: -1.33 -0.09 4.12; In 13: -0.80 -2.14 3.78; Zn 64: -2.60 1.03 -2.67", "about_this_form": ["The perfect film here is a lower form of the cell, to which the search for this defect led, though the drawn atoms are the first form's."], "atoms": [{"line": "O 1s of atom 148", "is": "the most changed O within 4 Å", "neighbours_(and_how_many_O_each_metal_has)": "Ga at 1.88 Å (4 O), Ga at 1.98 Å (4 O), Zn at 2.10 Å (4 O), In at 2.18 Å (5 O)", "from_the_defect_Å": 2.41, "in_the_perfect_film": "Ga at 1.86 Å (4 O), Ga at 1.95 Å (4 O), Zn at 2.05 Å (4 O), In at 2.26 Å (6 O)", "moved_from_there_Å": 0.31, "initial-state_shift_in_r²SCAN_eV": 1.0, "of_which_the_change_from_the_perfect_film_eV": 0.48, "shift_with_the_hole_eV": {"r²SCAN": 1.2, "LAK": 1.22, "HSE06": 1.23}}, {"line": "Ga 2p of atom 58", "is": "the nearest metal to an H on metal", "neighbours": "O at 1.80, 1.83 and 1.90 Å; H at 1.69 Å; nearest metal Zn at 2.87 Å", "from_the_defect_Å": 1.6, "in_the_perfect_film": "O at 1.82, 1.85, 1.88 and 1.90 Å; nearest metal Zn at 3.02 Å", "moved_from_there_Å": 0.39, "initial-state_shift_in_r²SCAN_eV": 0.24, "of_which_the_change_from_the_perfect_film_eV": 0.31, "shift_with_the_hole_eV": {"r²SCAN": 0.05, "LAK": 0.07, "HSE06": 0.05}}], "other_atoms_within_4_Å": {"columns": "the atom (and its neighbours), its distance from the defect in Å, its initial-state shift in r²SCAN, and the change in that from the perfect film, in eV", "rows": ["In 8 (5 O and 1 H, was 6 O) 2.08 0.20 0.07", "Zn 60 (4 O) 2.12 0.47 -0.04", "O 78 (InGaZn, was In2Ga) 2.21 0.00 -0.07", "In 37 (5 O, was 6 O) 2.52 0.48 0.42", "O 97 (In3Ga) 2.53 0.33 0.07", "O 89 (InGaZn) 2.65 0.21 0.36", "O 160 (In3Zn) 2.77 -0.02 0.16", "O 92 (In2Ga) 2.92 0.19 0.08", "O 147 (InGaZn2) 3.02 0.18 0.05", "O 144 (InGaZn) 3.17 -0.22 -0.07", "Ga 50 (4 O) 3.20 0.17 0.14", "O 127 (InGaZn) 3.25 -0.25 -0.06", "O 103 (In2Ga) 3.40 -0.09 -0.01", "O 153 (In2GaZn) 3.40 0.68 0.13", "O 111 (Ga2Zn) 3.42 0.34 0.00", "Ga 55 (4 O) 3.56 -0.23 -0.04", "In 28 (6 O) 3.57 -0.25 -0.09", "Zn 69 (4 O) 3.58 -0.19 0.12", "Ga 49 (4 O) 3.60 -0.01 0.12", "O 128 (In2GaZn) 3.70 0.53 -0.11", "In 13 (6 O) 3.80 0.38 -0.13", "Zn 64 (4 O) 3.87 0.22 -0.01"]}, "initial-state_shifts_in_r²SCAN_of_the_cell's_101_O": {"mean_change_from_the_perfect_film_of_the_13_within_4_Å_eV": 0.08, "greatest_eV": {"here": 1.0, "at_the_same_sites_in_the_perfect_film": 0.87}, "number_over_+0.8_eV": {"here": 3, "at_the_same_sites_in_the_perfect_film": 2}}, "rough_addition_to_the_shifts_beside_the_defect_if_it_were_alone,_with_no_background_or_free_carriers,_as_a_point_charge_in_the_film's_calculated_static_permittivity_eV": 0.18, "mean_seconds_for_one_hole_on_16_vCPUs,_with_the_last_two_starting_from_r²SCAN's_orbitals": {"the start in PBEsol": 209, "r²SCAN": 360, "LAK": 425, "HSE06": 2093}, "run_times": ["r²SCAN ground state, with core levels and field gradients, in VASP, 2 runs (174 atoms): 642 to 812 s each on 16 vCPUs (AMD EPYC).", "single points with a core hole in r²SCAN, then LAK, then HSE06, in VASP, 2 runs (174 atoms): 2,846 to 3,330 s each on 16 vCPUs (Intel Xeon).", "LAK ground state, with core levels and field gradients, in VASP (174 atoms): 870 s on 16 vCPUs (AMD EPYC).", "HSE06 ground state, with core levels and field gradients, in VASP (174 atoms): 3,605 s on 16 vCPUs (AMD EPYC)."]}